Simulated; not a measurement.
{"subject": "ZnTe with Ga on 1.56% of the Zn sites (2.8×10²⁰ cm⁻³)", "series": ["Dopants on 1.56% of the Zn sites of ZnTe (2.8×10²⁰ cm⁻³)", "Ga on Zn in ZnTe"], "host": {"name": "ZnTe", "space_group": "F-43m", "conventional_vectors_ang": {"a": [6.081, 0.0, 0.0], "b": [0.0, 6.081, 0.0], "c": [0.0, 0.0, 6.081]}, "about": "Its lattice was relaxed beforehand in our DFT code, with r²SCAN+rVV10.", "conduction_edge_at": "Γ", "valence_edge_at": "Γ"}, "cell": {"about": "One neutral dopant in a periodic cell with the undoped lattice, so the dopants form an ordered array, all of them substitutional, with no pairs, clusters or compensating defects. It doesn't show whether so much can be dissolved, or how much of it would be active in a real sample. In particular, one neutral dopant can't form a negative DX centre by taking another's electron.", "formula": "Zn63Te64Ga", "nearest_dopants_apart_ang": 17.2, "vectors_ang": [[0.0, 12.163, 12.163], [12.163, 0.0, 12.163], [12.163, 12.163, 0.0]]}, "structure": {"method": "r²SCAN in VASP 6.6.1 (our patched build), on a k-mesh of 3×3×3, through Γ, with our own optimiser. PBEsol first relaxed 6 starts with no symmetry in a cell of 64 atoms: the dopant on its site, with its neighbours moved out or in, with a bond broken in either of two ways, and shaken. r²SCAN then relaxed the lowest few there, each with the symmetry that it nearly had, and the best once more with no symmetry and a bond stretched. The lowest, and up to three others that might be lower at this concentration, were then relaxed in this cell. A form with less symmetry is taken only if it's lower by about 0.03 eV. In r²SCAN, a dopant whose valence differs from the replaced atom's began with a moment, and unless one is given lost it, or was lower without it. A hybrid's own relaxation, which wasn't run, might trap a carrier that this leaves free.", "site": "Zn site, beside 4 Te", "point_group": "-43m", "keeps_the_site's_symmetry": true, "dopant's_move_ang": 0.0, "bonds_ang": ["Te 2.758", "Te 2.758", "Te 2.758", "Te 2.758"], "moment_bohr_magnetons": 0.93, "the_replaced_atom's_bonds_ang": ["Te 2.633", "Te 2.633", "Te 2.633", "Te 2.633"], "atoms_near_the_dopant_ang": ["Ga 0.000 0.000 0.000", "Te 1.592 -1.593 -1.593", "Te -1.593 1.592 -1.593", "Te -1.593 -1.593 1.592", "Te 1.592 1.592 1.593"]}, "lattice_strain": {"method": "r²SCAN in VASP 6.6.1 (our patched build): the doped cell's stress, less the undoped cell's and corrected for the plane waves' cutoff and the forces left on its atoms, over the host's stiffness. This is the strain that would free the cell, to first order, averaged over the dopant's orientations. It includes the free carriers' own effect. The bands below are at the undoped lattice, and the gap's further change is the undoped host's under this strain, in r²SCAN.", "known_error": "Against measured lattices, for 17 dopants in Si, Ge, diamond, GaAs, GaSb and two oxides, the median error in the strain over the dopants' density was 0.25 Å³, or 9%, with every sign right, which passed our check. In those oxides, Nb's in SrTiO₃ was 1% too large, and Sn's in In₂O₃ 37% too small. It has no layered host.", "mean_linear_strain_percent": 0.105, "linear_strain_over_the_dopants'_density_ang3": 3.77, "gap's_further_change_eV": -0.016}, "bands": {"method": "Each method is a self-consistent run in VASP 6.6.1 (our patched build) on the structure above, with a Gaussian smearing of 0.08 eV and no spin–orbit coupling. Our own script unfolds its orbitals by projecting them on the host's Bloch states. A doped cell's band edge is where most of the weight of the host's edge state has gone, so the dopant's own states may lie in the gap beyond it. Where the dopant splits degenerate states, an edge or valley is the mean of those that fold onto one k-point of the cell. Changes are from the same cell with no dopant, and an edge's own shift is against the mean potential at the cores of the host's atoms beyond the dopant's neighbours. A share on an atom is that of the weight within all the atoms' spheres. Carriers count as free where over half of their orbital (or 35%, if that gives a whole number of them) lies on the host's few states nearest the edge, or nearly all on its nearest dozen, and the edge itself holds some. Two filled orbitals that share one such state evenly count as one. The plane waves reach 430 eV, with the PAW files Ga_d_GW, Te_GW and Zn_GW. The array folds host states near the conduction edge onto each other, and the dopant's self-consistent potential mixes them. The scattering potential is the root-mean-square matrix element between those that first become nearly level, about 0.42 eV from the edge and 0.90 Å⁻¹ apart, times the cell's volume. Where a second band is nearly level at the same wavevector, the mean includes the element with it too, which may be zero by symmetry. In the Born approximation the rate of scattering between them goes as its square. It isn't a mobility, and says nothing of scattering between other states. It's left out where the dopant mixes them strongly with further levels. Levels are from the doped cell's valence edge, and their ranges are over the k-points that were run. The dopant's own are the states with over a quarter of their weight on it, within the energies that were looked at. For these levels, an edge that isn't well defined is taken as the undoped cell's, aligned by the potential at the cores, or, in a cell with no free carriers or partly filled band, as its lowest empty level, if that is higher.", "known_error": "Which of a dopant's carriers are bound, and its own levels, weren't checked against measurements, and one dopant in a cell can't be a mixture of charge states. Mo on 6.25% of In₂O₃'s In sites has no free electrons here in HSE06, though measured Mo-doped films have 2 to 5×10²⁰ cm⁻³. In our tests on F in ZnO and Al in Si, a cutoff of 620 eV with finer grids moved the meta-GGAs' change of gap, Fermi level and mass by at most 1%. For Al in 54 atoms of Si, a finer k-mesh moved HSE06's by 3%, 1% and under 1%. The array's shape matters. For 147 dopants in two shapes of cell, scaled to one concentration, r²SCAN's change of gap differed by a median of 0.012 eV (28% of it), and for one in ten by over 0.04 eV, or more than its own size.", "r²SCAN, a meta-GGA": {"k_mesh": "3×3×3, through Γ", "spin": "It was started with a moment, and the array's moments are all parallel. An edge's level is the two spins' mean.", "outcome": "The dopant mixes so strongly with the host's conduction band that its electrons are neither clearly free nor clearly bound, so they are given no number, Fermi level or mass.", "moment_bohr_magnetons": {"cell": 0.93, "in_the_dopant's_sphere": 0.23, "in_its_neighbours'": 0.38}, "undoped_gap_eV": 1.861, "conduction_edge": {"note": "It isn't well defined, since the dopant spreads its weight over levels that lie well apart.", "split_in_the_minority_spin_between": [{"shift_eV": -0.23, "weight_percent": 34}, {"shift_eV": 0.072, "weight_percent": 64}]}, "valence_edge": {"shift_eV": -0.006, "weight_kept_percent": 100, "on_the_dopant_percent": 0.1, "minority_spin_over_majority_eV": 0.005}, "gap_between_the_cell's_filled_and_empty_bands_at_the_k_points_run_eV": 0.01, "next_valleys": [{"band": "conduction", "at": "L", "from_the_edge_when_undoped_eV": 0.355, "change_eV": null}], "conduction_band_at_the_level_that_one_electron_for_each_dopant_would_reach": {"slope_over_the_undoped_band's": 0.99, "at_each_pair_of_k_points": [0.99, 0.98, 0.98, 0.99], "with_only_the_seven_nearest_put_down_to_the_array": 0.98, "with_the_array's_own_slowing": 0.94, "weight_kept_percent": 92, "on_the_dopant_percent": 0.5, "mostly_in_its_shell": "s", "on_the_replaced_atom_when_undoped_percent": 0.8}, "impurity_bands_in_the_gap": [{"spin": "majority", "mean_eV": 1.57, "range_eV": [1.32, 1.63], "filled_percent": 97, "on_the_dopant_percent": 30, "on_its_neighbours_percent": 49, "can_hold_electrons": 1}], "dopant's_own_levels": [{"shell": "s", "lies": "in the gap", "spin": "majority", "mean_eV": 1.57, "range_eV": [1.32, 1.63], "filled_percent": 97, "on_the_dopant_percent": 30}, {"shell": "s", "lies": "in the conduction band", "spin": "minority", "mean_eV": 1.95, "range_eV": [1.86, 2.01], "filled_percent": 0, "on_the_dopant_percent": 30}], "energies_looked_at_eV": [-1.0, 3.6]}, "TASK, a meta-GGA made for band gaps": {"k_mesh": "3×3×3, through Γ", "spin": "It was started with a moment, and the array's moments are all parallel. An edge's level is the two spins' mean.", "outcome": "It gives no free carriers.", "moment_bohr_magnetons": {"cell": 1.0, "in_the_dopant's_sphere": 0.32, "in_its_neighbours'": 0.38}, "undoped_gap_eV": 2.624, "gap_change_eV": 0.037, "conduction_edge": {"shift_eV": 0.029, "weight_kept_percent": 81, "on_the_dopant_percent": 0.7, "split_in_the_minority_spin_between": [{"shift_eV": -0.416, "weight_percent": 16}, {"shift_eV": 0.037, "weight_percent": 81}], "minority_spin_over_majority_eV": 0.014}, "valence_edge": {"shift_eV": -0.008, "weight_kept_percent": 100, "on_the_dopant_percent": 0.1, "minority_spin_over_majority_eV": 0.007}, "gap_between_the_cell's_filled_and_empty_bands_at_the_k_points_run_eV": 0.356, "next_valleys": [{"band": "conduction", "at": "L", "from_the_edge_when_undoped_eV": 0.262, "change_eV": -0.015}], "conduction_band_at_the_level_that_one_electron_for_each_dopant_would_reach": {"slope_over_the_undoped_band's": 0.99, "at_each_pair_of_k_points": [0.99, 0.98, 0.98, 1.0], "with_only_the_seven_nearest_put_down_to_the_array": 0.98, "with_the_array's_own_slowing": 0.95, "weight_kept_percent": 93, "on_the_dopant_percent": 0.4, "on_the_replaced_atom_when_undoped_percent": 0.8}, "scattering_potential_for_electrons_eV_ang3": 75.0, "impurity_bands_in_the_gap": [{"spin": "majority", "mean_eV": 1.81, "range_eV": [1.61, 1.86], "filled_percent": 100, "on_the_dopant_percent": 31, "on_its_neighbours_percent": 51, "can_hold_electrons": 1}, {"spin": "minority", "mean_eV": 2.45, "range_eV": [2.22, 2.5], "filled_percent": 0, "on_the_dopant_percent": 34, "on_its_neighbours_percent": 46, "can_hold_electrons": 1}], "dopant's_own_levels": [{"shell": "s", "lies": "in the gap", "spin": "majority", "mean_eV": 1.81, "range_eV": [1.61, 1.86], "filled_percent": 100, "on_the_dopant_percent": 31}, {"shell": "s", "lies": "in the gap", "spin": "minority", "mean_eV": 2.45, "range_eV": [2.22, 2.5], "filled_percent": 0, "on_the_dopant_percent": 34}], "energies_looked_at_eV": [-1.0, 4.3], "notes": ["The cell's own gap is narrower than that between these edges, since other states lie between them."]}, "LAK, a meta-GGA made for gaps and bonding": {"k_mesh": "3×3×3, through Γ", "spin": "It was started with a moment, and the array's moments are all parallel. An edge's level is the two spins' mean.", "outcome": "It gives no free carriers.", "moment_bohr_magnetons": {"cell": 1.0, "in_the_dopant's_sphere": 0.27, "in_its_neighbours'": 0.39}, "undoped_gap_eV": 2.135, "conduction_edge": {"note": "It isn't well defined, since the dopant spreads its weight over levels that lie well apart.", "split_in_the_minority_spin_between": [{"shift_eV": -0.235, "weight_percent": 28}, {"shift_eV": 0.05, "weight_percent": 70}]}, "valence_edge": {"shift_eV": -0.005, "weight_kept_percent": 100, "on_the_dopant_percent": 0.1, "minority_spin_over_majority_eV": 0.005}, "gap_between_the_cell's_filled_and_empty_bands_at_the_k_points_run_eV": 0.247, "next_valleys": [{"band": "conduction", "at": "L", "from_the_edge_when_undoped_eV": 0.255, "change_eV": null}], "conduction_band_at_the_level_that_one_electron_for_each_dopant_would_reach": {"slope_over_the_undoped_band's": 0.98, "at_each_pair_of_k_points": [0.99, 0.97, 0.97], "with_only_the_seven_nearest_put_down_to_the_array": 0.97, "with_the_array's_own_slowing": 0.95, "weight_kept_percent": 91, "on_the_dopant_percent": 0.4, "on_the_replaced_atom_when_undoped_percent": 0.8}, "impurity_bands_in_the_gap": [{"spin": "majority", "mean_eV": 1.6, "range_eV": [1.37, 1.66], "filled_percent": 100, "on_the_dopant_percent": 30, "on_its_neighbours_percent": 50, "can_hold_electrons": 1}], "dopant's_own_levels": [{"shell": "s", "lies": "in the gap", "spin": "majority", "mean_eV": 1.6, "range_eV": [1.37, 1.66], "filled_percent": 100, "on_the_dopant_percent": 30}, {"shell": "s", "lies": "in the conduction band", "spin": "minority", "mean_eV": 2.2, "range_eV": [1.91, 2.26], "filled_percent": 0, "on_the_dopant_percent": 31}], "energies_looked_at_eV": [-1.0, 3.8]}, "no_result": {"HSE06": "It wasn't run in this cell."}, "agreement": "The methods that give one agree on the number of free carriers."}, "run_times": ["PBEsol relaxation of a doped cell in VASP, 6 runs (64 atoms): 245 to 595 s each on 16 vCPUs (AMD EPYC, Intel Xeon).", "r²SCAN relaxation of a doped cell in VASP, 2 runs (64 atoms): 1,531 to 10,619 s each on 32 vCPUs (AMD EPYC).", "r²SCAN relaxation of a doped cell in VASP (128 atoms): 15,762 s on 60 vCPUs (AMD EPYC).", "r²SCAN bands of the doped cell in VASP (128 atoms): 9,818 s on 32 vCPUs (AMD EPYC).", "r²SCAN bands of the undoped cell in VASP (128 atoms): 5,258 s on 32 vCPUs (AMD EPYC).", "TASK bands of the doped cell in VASP (128 atoms): 11,841 s on 32 vCPUs (Intel Xeon).", "TASK bands of the undoped cell in VASP (128 atoms): 9,992 s on 32 vCPUs (Intel Xeon).", "LAK bands of the doped cell in VASP (128 atoms): 8,477 s on 32 vCPUs (AMD EPYC).", "LAK bands of the undoped cell in VASP (128 atoms): 4,980 s on 32 vCPUs (AMD EPYC).", "r²SCAN stress of the doped cell in VASP (128 atoms): 12,199 s on 60 vCPUs (AMD EPYC).", "r²SCAN stress of the undoped cell in VASP (128 atoms): 4,585 s on 60 vCPUs (Intel Xeon)."]}